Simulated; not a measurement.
{"formula": "TiO(SO4)", "space_group": "C2/c", "property": "dielectric response", "method": {"name": "r²SCAN perturbation theory, at 0 K", "program": "dft"}, "notes": ["The indices and the reflectance, at normal incidence, hold well below the gap and above the vibrations, and the polarisability is by Clausius and Mossotti's relation. A single permittivity is a mean over directions, and the single index and the reflectance follow from the mean electronic permittivity. The principal indices are listed lowest first, and the birefringence is their spread.", "Tensors have x along a and y in the plane of a and b, and a Born tensor is that of the atom at its site's listed position, with a row for each direction of the field. An element's sites are numbered in the structure's order.", "The listed frequencies are harmonic, at Γ and transverse, with each degenerate set given once, and a negative one is imaginary. Stability away from Γ wasn't calculated.", "The remaining notes are on the crystal's structure and ground state.", "In a wide-gap oxide of Ti, V, Nb, Ta, Mo or W, the gap in r²SCAN is typically 0 to 15% below the measured edge of absorption, by our tests."], "caution": "Some of these results are doubtful; see the notes after them.", "values": {"static_permittivity": null, "electronic_permittivity": 3.92, "ionic_permittivity": null, "refractive_index": 1.98, "principal_refractive_indices": [1.855, 1.942, 2.132], "birefringence": 0.278, "reflectance_below_the_gap": 0.108, "electronic_polarisability_Å3_per_formula_unit": 9.9, "static_permittivity_tensor": null, "electronic_permittivity_tensor": [[3.79, 0, -0.51], [0, 3.77, 0], [-0.51, 0, 4.2]], "born_charges_e": [{"site": "Ti1", "mean": 6.26, "tensor": [[6.36, 0.8, -2.28], [0.77, 5.67, -0.81], [-0.64, -2.9, 6.75]]}, {"site": "Ti2", "mean": 5.86, "tensor": [[4.56, 0, -1.06], [0, 5.75, 0], [-2.44, 0, 7.28]]}, {"site": "S", "mean": 4.71, "tensor": [[5.14, 0.09, 0.25], [0.31, 4.67, -0.81], [0.05, -0.35, 4.31]]}, {"site": "O1", "mean": -2.08, "tensor": [[-3.28, 1.48, 0.35], [1.22, -1.87, -0.37], [0.13, -0.16, -1.1]]}, {"site": "O2", "mean": -1.98, "tensor": [[-2.85, 1.4, -0.29], [1.28, -2.0, 0.29], [-0.18, 0.05, -1.09]]}, {"site": "O3", "mean": -2.86, "tensor": [[-1.91, -1.58, 1.79], [-0.96, -2.52, 1.79], [1.82, 3.04, -4.16]]}, {"site": "O4", "mean": -1.98, "tensor": [[-1.25, -0.51, 0.27], [-0.69, -2.81, 1.36], [0.41, 1.2, -1.87]]}, {"site": "O5", "mean": -1.87, "tensor": [[-1.32, 0, -0.69], [0.06, -1.17, 0.03], [-0.69, -0.29, -3.12]]}], "infrared_active_frequencies_cm-1": [-39, 85, 85, 139, 150, 176, 186, 211, 215, 218, 236, 250, 251, 256, 256, 288, 293, 328, 342, 359, 371, 421, 421, 488, 491, 554, 561, 578, 592, 633, 641, 646, 656, 745, 998, 1005, 1046, 1071, 1074, 1099, 1189, 1282], "permittivity_that_each_adds": null, "other_optical_frequencies_cm-1": [78, 99, 114, 115, 143, 149, 167, 216, 216, 233, 259, 278, 285, 298, 305, 340, 349, 418, 420, 424, 432, 484, 491, 584, 591, 622, 634, 644, 649, 826, 832, 1016, 1025, 1043, 1067, 1117, 1127, 1208, 1236], "highest_polar_longitudinal_frequency_cm-1": 1326}, "structure": {"cell": {"a": 5.145, "b": 13.783, "c": 9.489, "beta": 89.94}, "sites": [["Ti", "4c", 0.25, 0.25, 0], ["Ti", "4e", 0, 0.0887, 0.25], ["S", "8f", 0.2499, 0.3919, 0.4331], ["O", "8f", 0.0092, 0.3481, 0.0851], ["O", "8f", 0.0515, 0.1851, 0.5912], ["O", "8f", 0.201, 0.1709, 0.1566], ["O", "8f", 0.2219, 0.0313, 0.6698], ["O", "8f", 0.2268, 0.0699, 0.4216]], "relaxed_in": "r²SCAN", "starting_structure": "a calculated one from the Materials Project"}, "ground_state": {"method": "r²SCAN", "program": "dft", "energy_above_hull_meV_per_atom": 0, "magnetic_order": "none"}, "notes_on_the_results": {"notes": ["The static permittivity is too unsure to count as a result. A polar vibration, at 39i cm⁻¹, is too near zero to tell whether the crystal would distort, since for such a vibration a real frequency under 40 cm⁻¹ can't be told from an imaginary one. From the electrons and the real vibrations alone, the static permittivity would be 12.8 along b, and from 10.8 to 26.5 in the plane of a and c, with a mean of 16.7. That leaves out a polar vibration that came out imaginary or at zero, so a real crystal's value may be far higher for a field along that vibration's dipole.", "The lowest optical vibration's kinetic energy is 78% Ti and 19% O, and the highest one's 60% O and 39% S.", "By site, the lowest vibration's kinetic energy is 44% Ti1 and 34% Ti2.", "The structure's symmetry forbids piezoelectricity."], "on_the_method": {"known_error": "In our tests against measurements, in r²SCAN, electronic permittivities under 5, in transition metals' compounds, were typically 10% off (4 crystals)."}}, "run_times": {"this_property": ["r²SCAN DFPT Γ-point phonons, permittivity and Born charges with their ground state (28 atoms, 45 k-points, further k-points of its own for the field's response): 1.8 min on 16 vCPUs (AMD EPYC)."]}}